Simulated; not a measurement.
{"formula": "K3Li2CuF9", "space_group": "P-3m1", "property": "relaxed structure and formation energy", "method": {"name": "r²SCAN", "program": "dft", "known_error": "On oxides and halides in our tests, it missed measured formation enthalpies by 0.07 eV per atom and volumes by 1% on average. Its competing phases and elements may have used any of our builds. Put on one zero, their energies agreed within 0.13 meV per atom in nine of ten, but about one magnetic run in fifty ended in another state."}, "notes": ["The hull is built from a list of measured and predicted phases of these elements, in the same method. Most of those were relaxed by a learned potential and then loosely by DFT, which in a few left the potential's cell as it was.", "In our tests the cohesive energies of 22 transition metals missed by 0.4 eV per atom on average, and a compound carries its elements' errors in proportion.", "The states at the Fermi level are averaged over about 0.1 eV.", "A label such as K1 counts that element's sites, in the structure's order.", "The formation energy is relative to bcc K, bcc Li, fcc Cu and F₂ molecules.", "Our list of phases has no other structure of this formula, so none was compared.", "Without a U, r²SCAN can turn an insulating oxide or halide with moments into a metal.", "r²SCAN can give a metal moments that are too large, or that the real one lacks, and can choose the wrong order."], "caution": "Some of these results are doubtful; see the notes after them.", "structure": {"cell": {"a": 5.554, "c": 6.953}, "sites": [["K", "1a", 0, 0, 0], ["K", "2d", "1/3", "2/3", 0.3237], ["Li", "2d", "1/3", "2/3", 0.8443], ["Cu", "1b", 0, 0, 0.5], ["F", "3e", 0.5, 0, 0], ["F", "6i", 0.1589, 0.8411, 0.6548]], "relaxed_in": "r²SCAN", "before_relaxation": {"source": "a calculated one from the Alexandria database", "space_group": "P-3m1", "cell": {"a": 5.713, "c": 7.1}, "sites": [["K", "1a", 0, 0, 0], ["K", "2d", "1/3", "2/3", 0.3199], ["Li", "2d", "1/3", "2/3", 0.858], ["Cu", "1b", 0, 0, 0.5], ["F", "3e", 0.5, 0, 0], ["F", "6i", 0.157, 0.843, 0.6535]]}}, "values": {"formation_energy_eV_per_atom": -2.558, "energy_above_hull_meV_per_atom": 28, "cohesive_energy_eV_per_atom": 3.73, "band_gap_eV": 0.0, "states_at_fermi_level_per_eV_per_atom": 0.65, "unenhanced_sommerfeld_coefficient_mJ_per_K2_per_mol_of_atoms": 1.53, "density_g_per_cm3": 3.27, "volume_Å3_per_atom": 12.38, "magnetic_order": "ferromagnetic", "kind_of_order_is_decided_in_this_method": true, "net_moment_μB_per_formula_unit": 1.0, "dimensions_of_bonding": 3, "is_polar": false, "nearest_neighbours_Å": {"Cu–F": 1.87, "Li–F": 1.93, "K–F": 2.76}, "neighbours": {"K1": "12 F (6 at 2.78 and 6 at 2.85 Å) [KF₁₂ cuboctahedron]", "K2": "12 F (3 at 2.76, 6 at 2.78 and 3 at 2.85 Å) [KF₁₂ cuboctahedron]", "Li": "6 F (3 at 1.93 and 3 at 2.13 Å) [LiF₆ octahedron, uneven bonds]", "Cu": "6 F at 1.87 Å [CuF₆ octahedron]", "F1": "2 Li at 1.93 Å (180° apart) and 4 K (2 at 2.76 and 2 at 2.78 Å)", "F2": "1 Cu at 1.87 Å, 1 Li at 2.13 Å and 4 K (2 at 2.78 and 2 at 2.85 Å)"}, "shortest_distances_of_other_pairs_Å": {"K–Li": 3.33, "K–Cu": 3.43, "Li–Li": 3.87, "K–K": 3.92}, "lowest_mixture_of_other_formulas": [{"formula": "K2LiCuF6", "space_group": "Fm-3m", "share_of_atoms": 0.667, "formation_energy_eV_per_atom": -2.63, "structure_is_from": "the Materials Project"}, {"formula": "KF2", "space_group": "I4/mmm", "share_of_atoms": 0.2, "formation_energy_eV_per_atom": -2.048, "structure_is_from": "our own calculations"}, {"formula": "LiF", "space_group": "Fm-3m", "share_of_atoms": 0.133, "formation_energy_eV_per_atom": -3.171, "structure_is_from": "the Materials Project"}], "energy_above_that_mixture_meV_per_atom": 28}, "notes_on_the_results": {"notes": ["DFT reaches this structure both by itself and after a learned potential has taken the relaxation's first steps. No distortion of lower symmetry was looked for, except any that an order of spins or orbitals brings, so the crystal may be unstable against one.", "Through its 6 F, Li shares corners with 3 Li (Li–F–Li 180°) and 3 Cu. Through its 6 F, Cu shares corners with 6 Li. That count leaves out K.", "The Cu ions lie on a symmetry axis and, by a rough count from the net moment, may have their d level partly filled. Uniform strains that split it led to no clearly lower state, but no run started from a Jahn–Teller distortion that alternates from ion to ion. So r²SCAN could have missed a gap that needs such a distortion, or an order of the orbitals or charges.", "Its Fermi level lies about 0.1 eV below a gap of about 1.5 eV, with 1 hole between them for every 15 atoms."]}, "run_times": {"relaxation_and_ground_state": ["The learned potential PET-MAD, first guess at the structure, which DFT may not use (15 atoms): 9 s on 4 vCPUs (AMD EPYC).", "r²SCAN single point, 5 runs (15 atoms): from 16 s (144 k-points, light settings) to 34 s (4×4×4 k-mesh, spin-polarised) on 4 vCPUs (Intel Xeon), summing to 2.2 min.", "r²SCAN single point, 10 runs (spin-polarised): from 7 s (30 atoms, 36 k-points) to 68 s (30 atoms, 240 k-points) on 16 vCPUs, summing to 3.9 min.", "r²SCAN relaxation, 4 runs (spin-polarised): from 22 s (15 atoms, 100 k-points, 7 steps) to 2.9 min (30 atoms, 120 k-points, 19 steps) on 16 vCPUs (Intel Xeon), summing to 6.0 min.", "r²SCAN single point with band energies, 2 runs (15 atoms, 525 k-points, spin-polarised): 18 s (bands at 13 k-points) and 32 s (bands at 131 k-points) on 16 vCPUs (Intel Xeon).", "Together these used 3.0 vCPU-hours."]}}